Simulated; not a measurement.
{"formula": "Ta2N", "space_group": "P-31m", "property": "dilute substitutional solute", "of": {"solute": "La", "on_the_site_of": "Ta"}, "method": {"name": "r²SCAN supercell, relaxed in a fixed cell and corrected for its strain", "program": "dft", "known_error": "In pure non-magnetic metals, plain r²SCAN missed 22 measured heats of solution by 0.13 eV on average and up to 0.5, 32 changes of volume by 0.6 Å³ and up to 3.8, with transition metals' the worst, and 18 bindings with a vacancy by 0.07 eV and up to 0.2, and all three heats at saturation were 0.3 to 0.7 eV too high; no compound was checked."}, "notes": ["One atom of La took the place of one of Ta in a supercell of 72 atoms that repeats every 9.9 Å, and the atoms were relaxed in the fixed cell.", "No site between the atoms was calculated. Each relaxation kept its starting symmetry, so a lower form with less would have been missed. Zero-point motion and the entropy of vibrations are left out.", "The values leave out spin–orbit coupling."], "caution": "Some of these results are doubtful; see the notes after them.", "structure": {"cell": {"a": 5.292, "c": 4.928}, "sites": [["Ta", "6k", 0.3333, 0, 0.2466], ["N", "1a", 0, 0, 0], ["N", "2d", "1/3", "2/3", 0.5]], "relaxed_in": "r²SCAN", "starting_structure": "a calculated one from the Materials Project"}, "values": {"replaces": "Ta", "heat_of_solution_from_its_element_eV": 2.75, "chemical_potential_of_the_replaced_atom_for_that_heat_from_its_element_eV": -0.39, "heat_of_solution_at_saturation_eV": 3.15, "change_of_volume_Å3_per_solute_atom": 12.1}, "ground_state": {"method": "r²SCAN", "program": "dft", "energy_above_hull_meV_per_atom": 0, "magnetic_order": "none"}, "notes_on_the_results": {"notes": ["Its heat of solution on Ta is 2.75 eV, counted from double hcp La (space group P6_3/mmc). That is for the growth of the host that favours the solute most, with a chemical potential, counted from the element at 0 K, of −0.39 eV for Ta, in equilibrium with solid TaN from the Materials Project. At saturation the heat on Ta is 3.15 eV, with chemical potentials, counted from the elements at 0 K, of −0.03 eV for La and −0.01 eV for Ta, in equilibrium with solid Ta₈N from our own calculations and solid La₄N₃ from OQMD. The higher that is, the less dissolves there. The other elements' sites weren't calculated, and may be cheaper.", "Relaxing moves the nearest atoms: 3 N by 0.19 Å outwards on average. By the cell's stress and the host's bulk modulus, each atom of La would swell the crystal by 12.1 Å³, or 91% of a mean atom's volume. For the fixed cell's strain, 0.09 eV has been taken off its energy there. For so large a misfit, larger cells changed the heats by up to 0.2 eV in our tests. No moment was put on the solute."]}, "run_times": {"this_property": ["Choice of a supercell: 2 s on 16 vCPUs (Intel Xeon).", "r²SCAN single point, 3 runs (9 atoms, 1,200 k-points): 18 to 19 s each on 4 vCPUs (AMD EPYC), summing to 55 s.", "r²SCAN single point, 2 runs (72 atoms): 97 s (3×3×3 k-mesh, spin-polarised) and 5.4 min (150 k-points) on 16 vCPUs (AMD EPYC).", "r²SCAN relaxation in a fixed cell, 2 runs (72 atoms, 3×3×3 k-mesh): 91 s (6 steps) and 94 s (5 steps) on 16 vCPUs (AMD EPYC).", "Together these used 2.8 vCPU-hours.", "Its runs, timed or not, include those on the perfect crystal, but not any shared ones behind its elements' energies and its competing phases."]}}